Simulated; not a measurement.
{"formula": "Ba3CeZrS6", "space_group": "R-3c", "property": "Bader charges", "method": {"name": "r²SCAN+rVV10, with Bader's analysis of the density", "program": "our DFT code", "known_error": "In our tests on over 100 crystals, our DFT code's and VASP's mean charges of an element differed by 0.01 e in the median, and by about 0.3 e at most, in perchlorates, where our DFT code's match a calculation with all the electrons."}, "notes": ["A Bader charge is not an oxidation state: in a salt it's usually smaller, and in an alloy it also counts how the atoms share the space.", "Our own script averages the atoms' charges, and gives any maximum of the density on a bond between two like atoms of a non-metal or metalloid to those atoms.", "The remaining notes are on the crystal's structure and ground state.", "r²SCAN leaves the 4f electron of trivalent Ce at the Fermi level, which can make an insulator a metal. A partly filled 4f shell has several states in r²SCAN, and a calculation can end in one that is up to 0.1 eV per atom above the lowest.", "Beside the open 4f shell of trivalent Ce, Eu or Yb, the gap in r²SCAN+rVV10 usually opens at the 4f levels, and was 4 to 8 times too narrow in our tests on five oxides.", "r²SCAN+rVV10 can choose the wrong magnetic order, or give one to a crystal that really has none."], "structure": {"cell": {"a": 12.179, "c": 13.916}, "sites": [["Ba", "18e", 0.373, 0, 0.25], ["Ce", "6a", 0, 0, 0.25], ["Zr", "6b", 0, 0, 0], ["S", "36f", 0.0258, 0.1841, 0.3894]], "relaxed_in": "r²SCAN+rVV10", "starting_structure": "a guess, made by putting other elements into another crystal's structure, and relaxing or resizing it with learned potentials"}, "values": {"mean_charges_e": {"Ba": 1.48, "Ce": 1.73, "Zr": 1.98, "S": -1.36}, "mean_basin_volumes_Å3": {"Ba": 26.5, "Ce": 22.2, "Zr": 13.0, "S": 30.5}}, "ground_state": {"method": "r²SCAN+rVV10", "program": "our DFT code", "energy_above_hull_meV_per_atom": 0, "magnetic_order": "antiferromagnetic"}, "run_times": {"this_property": ["Our DFT code, r²SCAN+rVV10 single point with Bader charges (44 atoms, 40 k-points, spin-polarised): 12 min on 16 vCPUs (Intel Xeon)."]}}